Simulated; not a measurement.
{"series": "On chlorides, heavier halides and chlorinated surfaces, a metal atom takes 2 CH₃ in exchange for the surface's halide", "what_changes": "the surface", "about": "These values are gathered from the members' own records, and the series may have further members that aren't given here. A pair of members is compared in the methods that have both. The methods disagree on it if two put it in opposite orders, each by more than any stated margin, and it's otherwise too close to tell if one is within that margin. Signs are counted likewise. A percentage is null where the mean size is within the margin. Agreement between methods doesn't show that they're right.", "quantities": [{"quantity": "the energy to take up the last ligand from its acid, in eV", "methods_and_checks": ["A model of a step in thermal atomic layer etching. Materials and reagents are varied systematically, so this pair needn't be a known or workable etch. Each value is the energy of its equation's right side less the left, so a large positive one is a very unfavourable step. What isn't in square brackets is a gas. Each gas is the one written molecule, though some would condense or form dimers, as those of Al and Ga do strongly. Plane-wave PAW DFT, with no zero-point terms. Learned potentials proposed the structures, r²SCAN+rVV10 converged them, and any other method is a single point on those. RPBE has no dispersion term, so can put a state that dispersion binds, as it does a large adsorbed molecule, far too high. This sort missed our check against the temperatures at which chlorosilanes and TiCl₄ begin to etch fluoride powders, which tests only an order. Over 17 cases, the energy of an atom's whole removal from one flat face in r²SCAN+rVV10 put 28 of 38 like pairs (74%) in the measured order, where the mark was 75% and chance gives 50%. Those cases rest on seven slabs, and no other ligand or sort of surface was tested. With two or more ligands on the atom, one search alone can miss a far lower form. "], "members": [{"member": "CoCl₂(10-14)", "note": "[Co with 1 CH₃] + CH₄ → [Co with 2 CH₃] + HCl. In r²SCAN+rVV10 another spin of the surface lies within 0.3 eV, which the other methods didn't calculate and may prefer. In the surface with 2 CH₃ on its Co atom and 2 Cl fewer, the gap has all but closed in r²SCAN+rVV10, and the methods can differ much over that. HSE06-D3(BJ) is less sure here. Its own record lists a doubt.", "r²SCAN+rVV10": 1.99, "HSE06-D3(BJ)": 3.04, "rev-vdW-DF2": 0.89, "RPBE": 1.01}, {"member": "CoCl₂(10-14) with one added CoCl₂ unit", "note": "[Co with 1 CH₃] + CH₄ → [Co with 2 CH₃] + HCl. It starts from a rebuilt surface, 0.15 eV below the prepared one in r²SCAN+rVV10, in which the Co atom has moved 2.9 Å and has 4 Cl as neighbours. In r²SCAN+rVV10 another spin of the surface lies within 0.3 eV, which the other methods didn't calculate and may prefer. With 1 CH₃, the Co atom has moved 2.9 Å from its place in the rebuilt surface. HSE06-D3(BJ), RPBE and rev-vdW-DF2 are less sure here.", "r²SCAN+rVV10": 1.85, "HSE06-D3(BJ)": 2.84, "rev-vdW-DF2": 0.86, "RPBE": 1.13}, {"member": "CuCl₂(001)", "note": "[Cu with 1 CH₃] + CH₄ → [Cu with 2 CH₃] + HCl. On the surface the Cu ion changes its valence. In the surface with 1 CH₃ on its Cu atom and 1 Cl fewer, the gap has all but closed in r²SCAN+rVV10, and the methods can differ much over that. In the surface with 2 CH₃ on its Cu atom and 2 Cl fewer, the gap has all but closed in r²SCAN+rVV10, and the methods can differ much over that. By a learned potential, the surface with 2 CH₃ on its Cu atom and 2 Cl fewer is metastable by about 1.9 eV. HSE06-D3(BJ), RPBE and rev-vdW-DF2 are less sure here. Its own record lists a doubt.", "r²SCAN+rVV10": 1.46, "HSE06-D3(BJ)": 1.6, "rev-vdW-DF2": 1.32, "RPBE": 1.23}, {"member": "FeCl₂(10-14)", "note": "[Fe with 1 CH₃] + CH₄ → [Fe with 2 CH₃] + HCl. In r²SCAN+rVV10 another spin of the surface lies within 0.3 eV, which the other methods didn't calculate and may prefer. HSE06-D3(BJ), RPBE and rev-vdW-DF2 are less sure here. Its own record lists a doubt.", "r²SCAN+rVV10": 2.28, "HSE06-D3(BJ)": 4.11, "rev-vdW-DF2": 1.02, "RPBE": 1.1}, {"member": "GaN(0001), with three Cl for every four top Ga atoms", "note": "[Ga with 1 CH₃] + CH₄ → [Ga with 2 CH₃] + HCl. With 1 CH₃, 2 of the surface's own Cl have gone to new sites, and that state's energy includes this, on which the methods can differ much. With 2 CH₃, the Ga atom has moved 3.5 Å from its site, and is already partly removed, with no bond left to the N of the crystal. By a learned potential, the surface with 2 CH₃ on its Ga atom and 2 Cl fewer is metastable by about 3.0 eV. Its own record lists a doubt.", "r²SCAN+rVV10": 4.22, "HSE06-D3(BJ)": 4.28, "rev-vdW-DF2": 3.93, "RPBE": 3.13, "ωB97M-V": 4.32}, {"member": "LaCl₃(10-10)", "note": "[La with 1 CH₃] + CH₄ → [La with 2 CH₃] + HCl. With 2 CH₃, a form with a ligand on a neighbouring atom may lie lower.", "r²SCAN+rVV10": 3.04, "HSE06-D3(BJ)": 3.03, "rev-vdW-DF2": 2.92, "RPBE": 2.92, "ωB97M-V": 3.02}, {"member": "MgCl₂(10-14)", "note": "[Mg with 1 CH₃] + CH₄ → [Mg with 2 CH₃] + HCl.", "r²SCAN+rVV10": 2.9, "HSE06-D3(BJ)": 2.86, "rev-vdW-DF2": 2.8, "RPBE": 2.81, "ωB97M-V": 2.87}, {"member": "MnCl₂(10-14)", "note": "[Mn with 1 CH₃] + CH₄ → [Mn with 2 CH₃] + HCl. By a learned potential, the surface with 2 CH₃ on its Mn atom and 2 Cl fewer is metastable by about 0.2 eV.", "r²SCAN+rVV10": 2.68, "HSE06-D3(BJ)": 2.68, "rev-vdW-DF2": 2.52, "RPBE": 2.54, "ωB97M-V": 2.7}, {"member": "NiCl₂(10-14)", "note": "[Ni with 1 CH₃] + CH₄ → [Ni with 2 CH₃] + HCl. In r²SCAN+rVV10 another spin of the surface lies within 0.3 eV, which the other methods didn't calculate and may prefer. The Ni ion's spin changes, on which methods differ much. HSE06-D3(BJ), RPBE and rev-vdW-DF2 are less sure here. Its own record lists a doubt.", "r²SCAN+rVV10": 2.01, "HSE06-D3(BJ)": 2.5, "rev-vdW-DF2": 1.2, "RPBE": 0.99}, {"member": "NiCl₂(10-14) with one added NiCl₂ unit", "note": "[Ni with 1 CH₃] + CH₄ → [Ni with 2 CH₃] + HCl. It starts from a rebuilt surface, 0.07 eV below the prepared one in r²SCAN+rVV10, in which the Ni atom has moved 2.9 Å and has 4 Cl as neighbours. In r²SCAN+rVV10 another spin of the surface lies within 0.3 eV, which the other methods didn't calculate and may prefer. With 1 CH₃, the Ni atom has moved 2.6 Å from its place in the rebuilt surface. With 2 CH₃, the Ni atom has moved 2.1 Å from its place in the rebuilt surface. HSE06-D3(BJ) and rev-vdW-DF2 are less sure here.", "r²SCAN+rVV10": 1.41, "HSE06-D3(BJ)": 1.46, "rev-vdW-DF2": 1.23, "RPBE": 1.21}, {"member": "chlorinated monoclinic HfO₂(-111), with 9.2 Cl per nm²", "note": "[Hf with 1 CH₃] + CH₄ → [Hf with 2 CH₃] + HCl. It starts from a rebuilt surface, 0.76 eV below the prepared one in r²SCAN+rVV10, in which the Hf atom has already come out onto the surface, 3.2 Å from its site, and has 5 Cl and 1 O as neighbours. Some O and Cl have also changed sites. With 2 CH₃, a form with a ligand on a neighbouring atom may lie lower. Its own record lists a doubt.", "r²SCAN+rVV10": 2.21, "HSE06-D3(BJ)": 2.18, "rev-vdW-DF2": 2.14, "RPBE": 2.12, "ωB97M-V": 2.14}, {"member": "δ-ZnCl₂(100)", "note": "[Zn with 1 CH₃] + CH₄ → [Zn with 2 CH₃] + HCl. By a learned potential, the surface with 2 CH₃ on its Zn atom and 2 Cl fewer is metastable by about 0.4 eV.", "r²SCAN+rVV10": 2.22, "HSE06-D3(BJ)": 2.21, "rev-vdW-DF2": 2.09, "RPBE": 2.18, "ωB97M-V": 2.19}], "agreement": {"margin": 0.03, "all methods but RPBE": {"on_each_member's_sign": {"agree": 12, "disagree": 0}, "on_each_pair's_order": {"agree": 37, "disagree": 25, "too_close_to_tell": 4}}, "all methods": {"on_each_member's_sign": {"agree": 12, "disagree": 0}, "on_each_pair's_order": {"agree": 35, "disagree": 27, "too_close_to_tell": 4}}, "HSE06-D3(BJ) against r²SCAN+rVV10": {"on_each_member's_sign": {"agree": 12, "disagree": 0}, "on_each_pair's_order": {"agree": 49, "disagree": 13, "too_close_to_tell": 4}, "mean_difference": 0.377, "mean_absolute_difference_as_percent_of_the_mean_size": 16.6, "mean_absolute_difference_in_changes_between_members_as_percent_of_their_mean_size": 70.9}, "rev-vdW-DF2 against r²SCAN+rVV10": {"on_each_member's_sign": {"agree": 12, "disagree": 0}, "on_each_pair's_order": {"agree": 52, "disagree": 10, "too_close_to_tell": 4}, "mean_difference": -0.446, "mean_absolute_difference_as_percent_of_the_mean_size": 18.9, "mean_absolute_difference_in_changes_between_members_as_percent_of_their_mean_size": 56.5}, "ωB97M-V against r²SCAN+rVV10": {"on_each_member's_sign": {"agree": 6, "disagree": 0}, "on_each_pair's_order": {"agree": 14, "disagree": 0, "too_close_to_tell": 1}, "mean_difference": -0.005, "mean_absolute_difference_as_percent_of_the_mean_size": 1.6, "mean_absolute_difference_in_changes_between_members_as_percent_of_their_mean_size": 7.9}, "RPBE against r²SCAN+rVV10": {"on_each_member's_sign": {"agree": 12, "disagree": 0}, "on_each_pair's_order": {"agree": 50, "disagree": 12, "too_close_to_tell": 4}, "mean_difference": -0.492, "mean_absolute_difference_as_percent_of_the_mean_size": 20.9, "mean_absolute_difference_in_changes_between_members_as_percent_of_their_mean_size": 60.1}}}, {"quantity": "the energy for the atom to leave with its ligands, in eV", "methods_and_checks": ["A model of a step in thermal atomic layer etching. Materials and reagents are varied systematically, so this pair needn't be a known or workable etch. Each value is the energy of its equation's right side less the left, so a large positive one is a very unfavourable step. What isn't in square brackets is a gas. Each gas is the one written molecule, though some would condense or form dimers, as those of Al and Ga do strongly. Plane-wave PAW DFT, with no zero-point terms. Learned potentials proposed the structures, r²SCAN+rVV10 converged them, and any other method is a single point on those. RPBE has no dispersion term, so can put a state that dispersion binds, as it does a large adsorbed molecule, far too high. This sort missed our check against the temperatures at which chlorosilanes and TiCl₄ begin to etch fluoride powders, which tests only an order. Over 17 cases, the energy of an atom's whole removal from one flat face in r²SCAN+rVV10 put 28 of 38 like pairs (74%) in the measured order, where the mark was 75% and chance gives 50%. Those cases rest on seven slabs, and no other ligand or sort of surface was tested. With two or more ligands on the atom, one search alone can miss a far lower form. "], "members": [{"member": "CoCl₂(10-14)", "note": "[Co with 2 CH₃] → [vacancy] + Co(CH₃)₂. In the surface with 2 CH₃ on its Co atom and 2 Cl fewer, the gap has all but closed in r²SCAN+rVV10, and the methods can differ much over that. HSE06-D3(BJ) is less sure here. Its own record lists a doubt.", "r²SCAN+rVV10": 2.32, "HSE06-D3(BJ)": 1.42, "rev-vdW-DF2": 2.74, "RPBE": 1.39}, {"member": "CoCl₂(10-14) with one added CoCl₂ unit", "note": "[Co with 2 CH₃] → [vacancy] + Co(CH₃)₂. It starts from a rebuilt surface, 0.15 eV below the prepared one in r²SCAN+rVV10, in which the Co atom has moved 2.9 Å and has 4 Cl as neighbours. In r²SCAN+rVV10 another spin of the surface lies within 0.3 eV, which the other methods didn't calculate and may prefer. HSE06-D3(BJ), RPBE and rev-vdW-DF2 are less sure here.", "r²SCAN+rVV10": 1.76, "HSE06-D3(BJ)": 0.74, "rev-vdW-DF2": 2.5, "RPBE": 1.34}, {"member": "CuCl₂(001)", "note": "[Cu with 2 CH₃] → [vacancy] + Cu(CH₃)₂. On the surface the Cu ion changes its valence. In the surface with 2 CH₃ on its Cu atom and 2 Cl fewer, the gap has all but closed in r²SCAN+rVV10, and the methods can differ much over that. By a learned potential, the surface with 2 CH₃ on its Cu atom and 2 Cl fewer is metastable by about 1.9 eV. HSE06-D3(BJ), RPBE and rev-vdW-DF2 are less sure here. Its own record lists a doubt.", "r²SCAN+rVV10": 3.47, "HSE06-D3(BJ)": 2.93, "rev-vdW-DF2": 3.19, "RPBE": 1.65}, {"member": "FeCl₂(10-14)", "note": "[Fe with 2 CH₃] → [vacancy] + Fe(CH₃)₂. In r²SCAN+rVV10 another spin of the surface lies within 0.3 eV, which the other methods didn't calculate and may prefer. HSE06-D3(BJ), RPBE and rev-vdW-DF2 are less sure here. Its own record lists a doubt.", "r²SCAN+rVV10": 1.94, "HSE06-D3(BJ)": 1.19, "rev-vdW-DF2": 2.2, "RPBE": 0.84}, {"member": "LaCl₃(10-10)", "note": "[La with 2 CH₃] → [vacancy] + LaCl(CH₃)₂. With 2 CH₃, a form with a ligand on a neighbouring atom may lie lower.", "r²SCAN+rVV10": 4.51, "HSE06-D3(BJ)": 4.59, "rev-vdW-DF2": 4.11, "RPBE": 1.78, "ωB97M-V": 5.01}, {"member": "MgCl₂(10-14)", "note": "[Mg with 2 CH₃] → [vacancy] + Mg(CH₃)₂.", "r²SCAN+rVV10": 2.34, "HSE06-D3(BJ)": 2.35, "rev-vdW-DF2": 1.95, "RPBE": 0.86, "ωB97M-V": 2.27}, {"member": "MnCl₂(10-14)", "note": "[Mn with 2 CH₃] → [vacancy] + Mn(CH₃)₂. By a learned potential, the surface with 2 CH₃ on its Mn atom and 2 Cl fewer is metastable by about 0.2 eV.", "r²SCAN+rVV10": 1.88, "HSE06-D3(BJ)": 1.96, "rev-vdW-DF2": 1.53, "RPBE": 0.22, "ωB97M-V": 2.05}, {"member": "NiCl₂(10-14)", "note": "[Ni with 2 CH₃] → [vacancy] + Ni(CH₃)₂. In r²SCAN+rVV10 another spin of Ni(CH₃)₂ lies within 0.3 eV, which the other methods didn't calculate and may prefer. RPBE and rev-vdW-DF2 are less sure here. Its own record lists a doubt.", "r²SCAN+rVV10": 2.52, "HSE06-D3(BJ)": 2.09, "rev-vdW-DF2": 2.3, "RPBE": 1.14}, {"member": "NiCl₂(10-14) with one added NiCl₂ unit", "note": "[Ni with 2 CH₃] → [vacancy] + Ni(CH₃)₂. It starts from a rebuilt surface, 0.07 eV below the prepared one in r²SCAN+rVV10, in which the Ni atom has moved 2.9 Å and has 4 Cl as neighbours. With 2 CH₃, the Ni atom has moved 2.1 Å from its place in the rebuilt surface. In r²SCAN+rVV10 another spin of Ni(CH₃)₂ lies within 0.3 eV, which the other methods didn't calculate and may prefer. rev-vdW-DF2 is less sure here.", "r²SCAN+rVV10": 1.95, "HSE06-D3(BJ)": 1.55, "rev-vdW-DF2": 1.83, "RPBE": 1.05}, {"member": "chlorinated monoclinic HfO₂(-111), with 9.2 Cl per nm²", "note": "[Hf with 2 CH₃] → [vacancy] + HfCl₂(CH₃)₂. It starts from a rebuilt surface, 0.76 eV below the prepared one in r²SCAN+rVV10, in which the Hf atom has already come out onto the surface, 3.2 Å from its site, and has 5 Cl and 1 O as neighbours. Some O and Cl have also changed sites. With 2 CH₃, a form with a ligand on a neighbouring atom may lie lower. Around the vacancy, 1 of the surface's own O has changed site. That state's energy includes this, on which the methods can differ much. Its own record lists a doubt.", "r²SCAN+rVV10": 2.37, "HSE06-D3(BJ)": 2.58, "rev-vdW-DF2": 1.92, "RPBE": 0.08, "ωB97M-V": 2.61}, {"member": "δ-ZnCl₂(100)", "note": "[Zn with 2 CH₃] → [vacancy] + Zn(CH₃)₂. By a learned potential, the surface with 2 CH₃ on its Zn atom and 2 Cl fewer is metastable by about 0.4 eV. In r²SCAN+rVV10 the vacancy can heal by 0.8 eV.", "r²SCAN+rVV10": 1.28, "HSE06-D3(BJ)": 1.27, "rev-vdW-DF2": 0.93, "RPBE": -0.24, "ωB97M-V": 1.18}], "agreement": {"margin": 0.03, "all methods but RPBE": {"on_each_member's_sign": {"agree": 11, "disagree": 0}, "on_each_pair's_order": {"agree": 34, "disagree": 20, "too_close_to_tell": 1}}, "all methods": {"on_each_member's_sign": {"agree": 10, "disagree": 1}, "on_each_pair's_order": {"agree": 31, "disagree": 24}}, "HSE06-D3(BJ) against r²SCAN+rVV10": {"on_each_member's_sign": {"agree": 11, "disagree": 0}, "on_each_pair's_order": {"agree": 44, "disagree": 8, "too_close_to_tell": 3}, "mean_difference": -0.334, "mean_absolute_difference_as_percent_of_the_mean_size": 16.8, "mean_absolute_difference_in_changes_between_members_as_percent_of_their_mean_size": 53.8}, "rev-vdW-DF2 against r²SCAN+rVV10": {"on_each_member's_sign": {"agree": 11, "disagree": 0}, "on_each_pair's_order": {"agree": 42, "disagree": 10, "too_close_to_tell": 3}, "mean_difference": -0.104, "mean_absolute_difference_as_percent_of_the_mean_size": 15.1, "mean_absolute_difference_in_changes_between_members_as_percent_of_their_mean_size": 45.0}, "ωB97M-V against r²SCAN+rVV10": {"on_each_member's_sign": {"agree": 5, "disagree": 0}, "on_each_pair's_order": {"agree": 9, "disagree": 0, "too_close_to_tell": 1}, "mean_difference": 0.148, "mean_absolute_difference_as_percent_of_the_mean_size": 8.7, "mean_absolute_difference_in_changes_between_members_as_percent_of_their_mean_size": 21.7}, "RPBE against r²SCAN+rVV10": {"on_each_member's_sign": {"agree": 10, "disagree": 1}, "on_each_pair's_order": {"agree": 39, "disagree": 12, "too_close_to_tell": 4}, "mean_difference": -1.48, "mean_absolute_difference_as_percent_of_the_mean_size": 61.6, "mean_absolute_difference_in_changes_between_members_as_percent_of_their_mean_size": 80.4}}}, {"quantity": "the energy of the whole removal from this site, in eV", "methods_and_checks": ["A model of a step in thermal atomic layer etching. Materials and reagents are varied systematically, so this pair needn't be a known or workable etch. Each value is the energy of its equation's right side less the left, so a large positive one is a very unfavourable step. What isn't in square brackets is a gas. Each gas is the one written molecule, though some would condense or form dimers, as those of Al and Ga do strongly. Plane-wave PAW DFT, with no zero-point terms. Learned potentials proposed the structures, r²SCAN+rVV10 converged them, and any other method is a single point on those. RPBE has no dispersion term, so can put a state that dispersion binds, as it does a large adsorbed molecule, far too high. This sort missed our check against the temperatures at which chlorosilanes and TiCl₄ begin to etch fluoride powders, which tests only an order. Over 17 cases, the energy of an atom's whole removal from one flat face in r²SCAN+rVV10 put 28 of 38 like pairs (74%) in the measured order, where the mark was 75% and chance gives 50%. Those cases rest on seven slabs, and no other ligand or sort of surface was tested. With two or more ligands on the atom, one search alone can miss a far lower form. "], "members": [{"member": "CoCl₂(10-14)", "note": "[surface] + 2 CH₄ → [vacancy] + Co(CH₃)₂ + 2 HCl. HSE06-D3(BJ) is less sure here. Its own record lists a doubt.", "r²SCAN+rVV10": 6.85, "HSE06-D3(BJ)": 7.02, "rev-vdW-DF2": 5.97, "RPBE": 4.7, "ωB97M-V": 7.1}, {"member": "CoCl₂(10-14) with one added CoCl₂ unit", "note": "[surface] + 2 CH₄ → [vacancy] + Co(CH₃)₂ + 2 HCl. It starts from a rebuilt surface, 0.15 eV below the prepared one in r²SCAN+rVV10, in which the Co atom has moved 2.9 Å and has 4 Cl as neighbours. HSE06-D3(BJ), RPBE and rev-vdW-DF2 are less sure here.", "r²SCAN+rVV10": 5.57, "HSE06-D3(BJ)": 5.38, "rev-vdW-DF2": 5.29, "RPBE": 4.2, "ωB97M-V": 5.33}, {"member": "CuCl₂(001)", "note": "[surface] + 2 CH₄ → [vacancy] + Cu(CH₃)₂ + 2 HCl. HSE06-D3(BJ), RPBE and rev-vdW-DF2 are less sure here. Its own record lists a doubt.", "r²SCAN+rVV10": 6.7, "HSE06-D3(BJ)": 6.8, "rev-vdW-DF2": 5.7, "RPBE": 4.19}, {"member": "FeCl₂(10-14)", "note": "[surface] + 2 CH₄ → [vacancy] + Fe(CH₃)₂ + 2 HCl. HSE06-D3(BJ), RPBE and rev-vdW-DF2 are less sure here. Its own record lists a doubt.", "r²SCAN+rVV10": 6.68, "HSE06-D3(BJ)": 7.74, "rev-vdW-DF2": 5.59, "RPBE": 4.26}, {"member": "LaCl₃(10-10)", "note": "[surface] + 2 CH₄ → [vacancy] + LaCl(CH₃)₂ + 2 HCl.", "r²SCAN+rVV10": 10.5, "HSE06-D3(BJ)": 10.56, "rev-vdW-DF2": 9.88, "RPBE": 7.55, "ωB97M-V": 10.97}, {"member": "MgCl₂(10-14)", "note": "[surface] + 2 CH₄ → [vacancy] + Mg(CH₃)₂ + 2 HCl.", "r²SCAN+rVV10": 8.07, "HSE06-D3(BJ)": 8.02, "rev-vdW-DF2": 7.46, "RPBE": 6.37, "ωB97M-V": 7.93}, {"member": "MnCl₂(10-14)", "note": "[surface] + 2 CH₄ → [vacancy] + Mn(CH₃)₂ + 2 HCl.", "r²SCAN+rVV10": 7.26, "HSE06-D3(BJ)": 7.33, "rev-vdW-DF2": 6.63, "RPBE": 5.34, "ωB97M-V": 7.41}, {"member": "NiCl₂(10-14)", "note": "[surface] + 2 CH₄ → [vacancy] + Ni(CH₃)₂ + 2 HCl. In r²SCAN+rVV10 another spin of Ni(CH₃)₂ lies within 0.3 eV, which the other methods didn't calculate and may prefer. The Ni ion's spin changes, on which methods differ much. RPBE and rev-vdW-DF2 are less sure here. Its own record lists a doubt.", "r²SCAN+rVV10": 7.07, "HSE06-D3(BJ)": 7.14, "rev-vdW-DF2": 5.66, "RPBE": 4.49, "ωB97M-V": 7.27}, {"member": "NiCl₂(10-14) with one added NiCl₂ unit", "note": "[surface] + 2 CH₄ → [vacancy] + Ni(CH₃)₂ + 2 HCl. It starts from a rebuilt surface, 0.07 eV below the prepared one in r²SCAN+rVV10, in which the Ni atom has moved 2.9 Å and has 4 Cl as neighbours. In r²SCAN+rVV10 another spin of Ni(CH₃)₂ lies within 0.3 eV, which the other methods didn't calculate and may prefer. The Ni ion's spin changes, on which methods differ much. RPBE and rev-vdW-DF2 are less sure here.", "r²SCAN+rVV10": 5.19, "HSE06-D3(BJ)": 5.28, "rev-vdW-DF2": 3.94, "RPBE": 3.24, "ωB97M-V": 5.3}, {"member": "chlorinated monoclinic HfO₂(-111), with 9.2 Cl per nm²", "note": "[surface] + 2 CH₄ → [vacancy] + HfCl₂(CH₃)₂ + 2 HCl. It starts from a rebuilt surface, 0.76 eV below the prepared one in r²SCAN+rVV10, in which the Hf atom has already come out onto the surface, 3.2 Å from its site, and has 5 Cl and 1 O as neighbours. Some O and Cl have also changed sites. Around the vacancy, 1 of the surface's own O has changed site. That state's energy includes this, on which the methods can differ much. Its own record lists a doubt.", "r²SCAN+rVV10": 6.59, "HSE06-D3(BJ)": 6.73, "rev-vdW-DF2": 6.02, "RPBE": 4.15, "ωB97M-V": 6.69}, {"member": "δ-ZnCl₂(100)", "note": "[surface] + 2 CH₄ → [vacancy] + Zn(CH₃)₂ + 2 HCl. In r²SCAN+rVV10 the vacancy can heal by 0.8 eV.", "r²SCAN+rVV10": 5.7, "HSE06-D3(BJ)": 5.69, "rev-vdW-DF2": 5.12, "RPBE": 4.09, "ωB97M-V": 5.58}], "agreement": {"margin": 0.03, "all methods but RPBE": {"on_each_member's_sign": {"agree": 11, "disagree": 0}, "on_each_pair's_order": {"agree": 43, "disagree": 11, "too_close_to_tell": 1}}, "all methods": {"on_each_member's_sign": {"agree": 11, "disagree": 0}, "on_each_pair's_order": {"agree": 41, "disagree": 12, "too_close_to_tell": 2}}, "HSE06-D3(BJ) against r²SCAN+rVV10": {"on_each_member's_sign": {"agree": 11, "disagree": 0}, "on_each_pair's_order": {"agree": 51, "disagree": 3, "too_close_to_tell": 1}, "mean_difference": 0.137, "mean_absolute_difference_as_percent_of_the_mean_size": 2.6, "mean_absolute_difference_in_changes_between_members_as_percent_of_their_mean_size": 18.1}, "rev-vdW-DF2 against r²SCAN+rVV10": {"on_each_member's_sign": {"agree": 11, "disagree": 0}, "on_each_pair's_order": {"agree": 47, "disagree": 7, "too_close_to_tell": 1}, "mean_difference": -0.811, "mean_absolute_difference_as_percent_of_the_mean_size": 11.7, "mean_absolute_difference_in_changes_between_members_as_percent_of_their_mean_size": 25.8}, "ωB97M-V against r²SCAN+rVV10": {"on_each_member's_sign": {"agree": 9, "disagree": 0}, "on_each_pair's_order": {"agree": 35, "disagree": 0, "too_close_to_tell": 1}, "mean_difference": 0.0867, "mean_absolute_difference_as_percent_of_the_mean_size": 2.8, "mean_absolute_difference_in_changes_between_members_as_percent_of_their_mean_size": 14.5}, "RPBE against r²SCAN+rVV10": {"on_each_member's_sign": {"agree": 11, "disagree": 0}, "on_each_pair's_order": {"agree": 50, "disagree": 3, "too_close_to_tell": 2}, "mean_difference": -2.15, "mean_absolute_difference_as_percent_of_the_mean_size": 31.0, "mean_absolute_difference_in_changes_between_members_as_percent_of_their_mean_size": 37.1}}}, {"quantity": "the energy of the whole removal from the bulk crystal, in eV", "methods_and_checks": ["A model of a step in thermal atomic layer etching. Materials and reagents are varied systematically, so this pair needn't be a known or workable etch. Each value is the energy of its equation's right side less the left, so a large positive one is a very unfavourable step. What isn't in square brackets is a gas. Each gas is the one written molecule, though some would condense or form dimers, as those of Al and Ga do strongly. Plane-wave PAW DFT, with no zero-point terms. Learned potentials proposed the structures, r²SCAN+rVV10 converged them, and any other method is a single point on those. RPBE has no dispersion term, so can put a state that dispersion binds, as it does a large adsorbed molecule, far too high. This sort missed our check against the temperatures at which chlorosilanes and TiCl₄ begin to etch fluoride powders, which tests only an order. Over 17 cases, the energy of an atom's whole removal from one flat face in r²SCAN+rVV10 put 28 of 38 like pairs (74%) in the measured order, where the mark was 75% and chance gives 50%. Those cases rest on seven slabs, and no other ligand or sort of surface was tested. With two or more ligands on the atom, one search alone can miss a far lower form. "], "members": [{"member": "CoCl₂(10-14)", "note": "[Co's share of the crystal] + 2 CH₄ → Co(CH₃)₂ + 2 HCl. It doesn't depend on the face. Its own record lists a doubt.", "r²SCAN+rVV10": 6.31, "HSE06-D3(BJ)": 6.35, "rev-vdW-DF2": 5.74, "RPBE": 4.6, "ωB97M-V": 6.37}, {"member": "CoCl₂(10-14) with one added CoCl₂ unit", "note": "[Co's share of the crystal] + 2 CH₄ → Co(CH₃)₂ + 2 HCl. It doesn't depend on the face.", "r²SCAN+rVV10": 6.31, "HSE06-D3(BJ)": 6.35, "rev-vdW-DF2": 5.74, "RPBE": 4.6, "ωB97M-V": 6.37}, {"member": "CuCl₂(001)", "note": "[Cu's share of the crystal] + 2 CH₄ → Cu(CH₃)₂ + 2 HCl. It doesn't depend on the face. Its own record lists a doubt.", "r²SCAN+rVV10": 5.15, "HSE06-D3(BJ)": 5.2, "rev-vdW-DF2": 4.47, "RPBE": 3.47}, {"member": "FeCl₂(10-14)", "note": "[Fe's share of the crystal] + 2 CH₄ → Fe(CH₃)₂ + 2 HCl. It doesn't depend on the face. Its own record lists a doubt.", "r²SCAN+rVV10": 6.42, "HSE06-D3(BJ)": 6.45, "rev-vdW-DF2": 5.96, "RPBE": 4.75}, {"member": "LaCl₃(10-10)", "note": "[La's share of the crystal] + 2 CH₄ → LaCl(CH₃)₂ + 2 HCl. It doesn't depend on the face.", "r²SCAN+rVV10": 9.07, "HSE06-D3(BJ)": 9.11, "rev-vdW-DF2": 8.55, "RPBE": 6.84, "ωB97M-V": 9.33}, {"member": "MgCl₂(10-14)", "note": "[Mg's share of the crystal] + 2 CH₄ → Mg(CH₃)₂ + 2 HCl. It doesn't depend on the face.", "r²SCAN+rVV10": 7.4, "HSE06-D3(BJ)": 7.32, "rev-vdW-DF2": 6.81, "RPBE": 5.92, "ωB97M-V": 7.24}, {"member": "MnCl₂(10-14)", "note": "[Mn's share of the crystal] + 2 CH₄ → Mn(CH₃)₂ + 2 HCl. It doesn't depend on the face.", "r²SCAN+rVV10": 6.74, "HSE06-D3(BJ)": 6.73, "rev-vdW-DF2": 6.22, "RPBE": 5.13, "ωB97M-V": 6.79}, {"member": "NiCl₂(10-14)", "note": "[Ni's share of the crystal] + 2 CH₄ → Ni(CH₃)₂ + 2 HCl. In r²SCAN+rVV10 another spin of Ni(CH₃)₂ lies within 0.3 eV, which the other methods didn't calculate and may prefer. The Ni ion's spin changes, on which methods differ much. It doesn't depend on the face. Its own record lists a doubt.", "r²SCAN+rVV10": 6.26, "HSE06-D3(BJ)": 6.4, "rev-vdW-DF2": 4.94, "RPBE": 3.99, "ωB97M-V": 6.43}, {"member": "NiCl₂(10-14) with one added NiCl₂ unit", "note": "[Ni's share of the crystal] + 2 CH₄ → Ni(CH₃)₂ + 2 HCl. In r²SCAN+rVV10 another spin of Ni(CH₃)₂ lies within 0.3 eV, which the other methods didn't calculate and may prefer. The Ni ion's spin changes, on which methods differ much. It doesn't depend on the face.", "r²SCAN+rVV10": 6.26, "HSE06-D3(BJ)": 6.4, "rev-vdW-DF2": 4.94, "RPBE": 3.99, "ωB97M-V": 6.43}, {"member": "δ-ZnCl₂(100)", "note": "[Zn's share of the crystal] + 2 CH₄ → Zn(CH₃)₂ + 2 HCl. It doesn't depend on the face.", "r²SCAN+rVV10": 4.73, "HSE06-D3(BJ)": 4.69, "rev-vdW-DF2": 4.2, "RPBE": 3.36, "ωB97M-V": 4.62}], "agreement": {"margin": 0.03, "all methods but RPBE": {"on_each_member's_sign": {"agree": 10, "disagree": 0}, "on_each_pair's_order": {"agree": 39, "disagree": 4, "too_close_to_tell": 2}}, "all methods": {"on_each_member's_sign": {"agree": 10, "disagree": 0}, "on_each_pair's_order": {"agree": 39, "disagree": 4, "too_close_to_tell": 2}}, "HSE06-D3(BJ) against r²SCAN+rVV10": {"on_each_member's_sign": {"agree": 10, "disagree": 0}, "on_each_pair's_order": {"agree": 39, "disagree": 4, "too_close_to_tell": 2}, "mean_difference": 0.035, "mean_absolute_difference_as_percent_of_the_mean_size": 0.9, "mean_absolute_difference_in_changes_between_members_as_percent_of_their_mean_size": 6.2}, "rev-vdW-DF2 against r²SCAN+rVV10": {"on_each_member's_sign": {"agree": 10, "disagree": 0}, "on_each_pair's_order": {"agree": 43, "disagree": 0, "too_close_to_tell": 2}, "mean_difference": -0.708, "mean_absolute_difference_as_percent_of_the_mean_size": 11.0, "mean_absolute_difference_in_changes_between_members_as_percent_of_their_mean_size": 24.8}, "ωB97M-V against r²SCAN+rVV10": {"on_each_member's_sign": {"agree": 8, "disagree": 0}, "on_each_pair's_order": {"agree": 22, "disagree": 4, "too_close_to_tell": 2}, "mean_difference": 0.0625, "mean_absolute_difference_as_percent_of_the_mean_size": 2.0, "mean_absolute_difference_in_changes_between_members_as_percent_of_their_mean_size": 12.5}, "RPBE against r²SCAN+rVV10": {"on_each_member's_sign": {"agree": 10, "disagree": 0}, "on_each_pair's_order": {"agree": 43, "disagree": 0, "too_close_to_tell": 2}, "mean_difference": -1.8, "mean_absolute_difference_as_percent_of_the_mean_size": 27.8, "mean_absolute_difference_in_changes_between_members_as_percent_of_their_mean_size": 29.3}}}]}